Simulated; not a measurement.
{"formula": "Rb3Ta(O2)4", "space_group": "I-42m", "property": "lattice thermal conductivity", "of": {"temperature_K": 600}, "method": {"name": "the phonons' Boltzmann equation with three-phonon, four-phonon and isotope scattering, and wave-like tunnelling between branches, on forces from r²SCAN", "program": "The DFT code, phono3py 4.13 and FourPhonon 1.3, with our own scripts for the force constants", "known_error": "In our tests near 300 K, some in PBEsol, crystals that were too anharmonic for this method or had imaginary modes came out at 0.3 to 4 times the measured value."}, "notes": ["The crystal is taken as perfectly ordered, and any mixing of its elements on one kind of site, as in a solid solution, would usually lower the conductivity, and greatly if their masses differ widely.", "An element's sites are numbered in the order in which the structure lists them.", "Wavevectors q are in the reciprocal axes of the conventional cell.", "The values leave out spin–orbit coupling.", "The remaining notes are on the crystal's structure and ground state.", "In a wide-gap oxide of Ti, V, Nb, Ta, Mo or W, the gap in r²SCAN is typically 0 to 15% below the measured edge of absorption, by our tests."], "caution": "Some of these results are doubtful; see the notes after them.", "values": {"conductivity_W_per_m_K": null}, "structure": {"cell": {"a": 7.096, "c": 7.977}, "sites": [["Rb", "2a", 0, 0, 0], ["Rb", "4d", 0, 0.5, 0.25], ["Ta", "2b", 0, 0, 0.5], ["O", "8i", 0.135, 0.135, 0.3153], ["O", "8i", 0.2045, 0.2045, 0.4809]], "relaxed_in": "r²SCAN", "starting_structure": "a calculated one from the Materials Project"}, "ground_state": {"method": "r²SCAN", "program": "dft", "energy_above_hull_meV_per_atom": 96, "magnetic_order": "none"}, "notes_on_the_results": {"notes": ["The conductivity isn't settled, since the calculation gives its phonons a mean width of 20.9% of their frequencies, counting none as over 100%, which is too wide for the method, whose limit is 8%. That width may be the method's error, since the crystal has stiff bonds, with phonons up to 901 cm⁻¹, and where such bonds swing, as in a molecular ion, this method can overstate four-phonon scattering. Without four-phonon scattering, whose calculated rates are unsure once they are so high, the mean width would be 7.0%. The fitted force constants give no imaginary phonon.", "The solution itself came to 0.61 W/(m K), as a mean over directions. That and the figures below may be far off, and count as no values. In our tests, crystals that were too anharmonic mostly came out at 0.4 to 0.9 times their measured conductivities, but CuI at 4 times. The force constants were fitted to the forces in 118 randomly displaced supercells, with Born charges found by perturbation theory with r²SCAN.", "By direction, the solution came to 0.59 W/(m K) in the plane of a and b, and 0.66 along c.", "The heat capacity is 2.31 MJ/(m³ K). In displacements as large as classical thermal motion's, the cubic forces are 29% of the harmonic ones. The strongest bonds set that figure, which says little of a loosely held atom. Over all the modes, most of which carry little heat, the phonons' widths are on average 20.9% of their frequencies, and would be 7.0% without four-phonon scattering. Four-phonon collisions make 40% of the scattering of those that carry the heat.", "Half of the heat is carried by phonons below 33 cm⁻¹, and nine tenths below 112, in a spectrum that reaches 901 and whose widest gap runs from 575 to 875. Half is carried by free paths of over 2.5 nm, in modes that hold 0.89% of the heat capacity. Half is carried by phonons that are faster than 1.6 km/s, and half by those that live longer than 1.2 ps. These medians follow whichever modes still carry the heat, so more scattering can raise them.", "By frequency, in steps of 50 cm⁻¹ from zero, the shares of the heat are 68, 21, 3, 0, 0, 1, 0, 0 and 2%, with 5% above 450. By branch, counted from the lowest at each wavevector, the first 6 carry 21, 24, 24, 6, 4 and 4%, and the other 30 together 17%.", "These are the 8 modes with the largest shares of the heat on this mesh of 686 wavevectors, each with its number of equivalent wavevectors, its frequency, speed and lifetime, and their joint share: branch 3 at q = (1/7, 0, 1/7), ×8, 31 cm⁻¹, 3.5 km/s, 3.9 ps, 8.7%; branch 3 at q = (1/7, 0, 0), ×4, 27 cm⁻¹, 4.0 km/s, 2.5 ps, 4.2%; branch 1 at q = (1/7, 0, 0), ×4, 10 cm⁻¹, 1.7 km/s, 11 ps, 3.2%; branch 2 at q = (1/7, 1/7, 1/7), ×8, 24 cm⁻¹, 2.2 km/s, 3.5 ps, 2.7%; branch 2 at q = (1/7, 0, 1/7), ×8, 19 cm⁻¹, 2.1 km/s, 3.2 ps, 2.5%; branch 2 at q = (1/7, 1/7, 0), ×4, 22 cm⁻¹, 2.3 km/s, 5.2 ps, 2.5%; branch 1 at q = (1/7, 0, 1/7), ×8, 15 cm⁻¹, 1.6 km/s, 4.7 ps, 2.2%; branch 3 at q = (0, 0, 1/7), ×2, 19 cm⁻¹, 3.1 km/s, 4.6 ps, 2.1%. The modes nearest Γ also stand for the longer waves that the mesh misses, so their shares, and those of the lowest frequencies, depend on the mesh. The four-phonon rates are sampled at random, so the lifetime and share of a mode that is scattered mostly that way can be far off.", "It would be 32% higher without four-phonon scattering, the same with one isotope of each element, and the same by relaxation times. Tunnelling between modes gives 65% of it, or 0.40 W/(m K), which is left out of the shares of the heat above. Our own correction for the longest sound waves, which phono3py's mesh samples poorly, gives 5% of the conductivity. In grains of 100 nm, whose walls scatter every phonon, it is 0.60 W/(m K), or 98% as much. That includes 0.40 W/(m K) of tunnelling, which was calculated again with the walls' scattering added to the modes' widths. Of the heat in those grains, tunnelling aside, half is carried below 35 cm⁻¹ and nine tenths below 115, and the lowest three branches carry 67%. With tunnelling, the conductivity within such a grain is 0.58 W/(m K) along a, 0.58 along b and 0.65 along c. Tunnelling isn't calculated again for the mean values without four-phonon scattering and with one isotope of each element, but is held at 0.40 W/(m K).", "By the fitted force constants, the lowest optical mode at Γ is 40 cm⁻¹, moving the atoms mostly along c, with 75% of its kinetic energy on Rb (70% on Rb2), 13% on Ta and 11% on O; and the lowest mode of the waves that double the cell, at the zone-boundary point q = (0, 0, 1), is 19 cm⁻¹, moving the atoms mostly along c, with 94% of its kinetic energy on Rb (94% on Rb2). Under 40 cm⁻¹ the fit can be off by tens of cm⁻¹, and can hide a weak instability. A mode can be low because its atoms are heavy, so these shares needn't show which atom is held most loosely.", "At 600 K its phonons are strongly damped. Heat then also shifts their frequencies, which is left out, and can change the value by a third or more. The widths and the four-phonon share may be too high, and the conductivity too low, since the crystal has stiff bonds, with phonons up to 901 cm⁻¹, and where such bonds swing, as in a molecular ion, this method can overstate four-phonon scattering.", "A separate calculation of its harmonic spectrum, by frozen waves, found no imaginary mode at its own wavevectors."]}, "run_times": {"this_property": ["Drawing of randomly displaced supercells: 2 s on 4 vCPUs (AMD EPYC).", "r²SCAN single point, 116 runs: from 10 s (48 atoms, 2 k-points) to 28 s (60 atoms, 4 k-points) on 4 vCPUs (AMD EPYC), summing to 35 min.", "r²SCAN single point, 6 runs: from 5 s (48 atoms, 2×2×2 k-mesh) to 11 s (60 atoms, 9 k-points) on 16 vCPUs (AMD EPYC), summing to 53 s.", "r²SCAN DFPT permittivity and Born charges with their ground state (12 atoms, 75 k-points, further k-points of its own for the field's response): 19 s on 4 vCPUs (Intel Xeon 6975P-C).", "phono3py and FourPhonon, phonon Boltzmann transport with three-phonon scattering and randomly sampled four-phonon processes, after a fit of force constants to given forces (12 atoms, 686 three-phonon q-points): 3.0 min on 16 vCPUs (AMD EPYC).", "Together these used 3.4 vCPU-hours."]}}